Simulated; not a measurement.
{"formula": "PtSe2", "space_group": "P-3m1", "property": "relaxed structure and ground state", "method": {"name": "PBEsol", "program": "dft", "in_general": "The crystal is relaxed with density functional theory in a plane-wave PAW code, using PBEsol, a GGA functional, with spin. DFT starts from a learned potential's guess (PET-MAD or PET-OMat) where that lies near the starting structure, and from the starting structure too where the guess goes far. A few collinear magnetic orders are tried wherever a moment survives, and the relaxation keeps the starting symmetry unless such an order lowers it. All this is at 0 K, for perfectly ordered crystals, without zero-point energy, spin–orbit coupling, a Hubbard U or long-range dispersion forces."}, "structure": {"cell": {"a": 3.76, "c": 4.869}, "sites": [["Pt", "1a", 0, 0, 0], ["Se", "2d", "1/3", "2/3", 0.2604]], "relaxed_in": "PBEsol", "starting_structure": "a measured one from the Crystallography Open Database", "before_relaxation": {"space_group": "P-3m1", "cell": {"a": 3.731, "c": 5.072}, "sites": [["Pt", "1a", 0, 0, 0], ["Se", "2d", "1/3", "2/3", 0.25]]}}, "values": {"volume_Å3_per_atom": 19.87, "density_g_per_cm3": 9.83, "formation_energy_eV_per_atom": -0.413, "band_gap_eV": 0.0, "magnetic_order": "none"}, "measured": ["Measured at an unlisted temperature: a = 3.731 Å and c = 5.072 Å (Zeitschrift für Physikalische Chemie, Abteilung B: Chemie der Elementarprozesse, Aufbau der Materie 2, 349, 1929; COD 1539198). Cells that old were often given in kX units, and so may be 0.2% too short. The relaxed volume is 2.5% smaller. In the measured cell, the relaxed fractional coordinates put every atom within 0.06 Å of its measured place."], "notes_on_the_results": {"notes": ["Relaxed PtSe₂: space group P-3m1, 3 atoms in the primitive cell, 19.87 Å³ per atom, 9.83 g/cm³", "Neighbours: Pt has 6 Se at 2.51 Å [PtSe₆ octahedron, angles 83 to 97°]. Se has 3 Pt at 2.51 Å. The shortest Pt–Pt distance is 3.76 Å.", "The strongest bonds, judged by their lengths, form layers, and the shortest contact between those is Se–Se at 3.19 Å.", "Formation energy: −0.413 eV per atom, from fcc Pt (space group Fm-3m) and trigonal Se (space group P3_121).", "Magnetism: no moments. No lower state came from starting with parallel spins.", "Band gap (PBEsol): none, so it is a metal. Its electrons could fill whole bands, but these overlap the next by at least 0.80 eV. The density of states at the Fermi level, averaged over about 0.1 eV, is 0.27 per eV per atom."]}, "run_times": {"this_calculation": ["PBEsol single point, 4 runs (3 atoms): from 2 s (144 k-points, spin-polarised) to 6 s (700 k-points, spin-polarised, light settings) on 4 vCPUs (AMD EPYC), summing to 13 s.", "PBEsol relaxation, 3 runs (3 atoms): from 9 s (800 k-points, 6 steps) to 28 s (3,888 k-points, 5 steps) on 4 vCPUs, summing to 58 s.", "PBEsol single point with band energies (3 atoms, 864 k-points, bands at 394 k-points): 4 s on 4 vCPUs (AMD EPYC).", "Together these used 5.0 vCPU-minutes."]}}